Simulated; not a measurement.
{"formula": "ZnGe2As3", "space_group": "Cc", "property": "orbital make-up of the electronic states", "method": {"name": "r²SCAN, with Löwdin's projections of the states", "program": "our DFT code", "known_error": "In our tests on 61 crystals, our DFT code and VASP agreed within 0.05 eV on a centre and 1 point on a share nine times in ten, but another choice of orbitals often changes a share by 10 to 60% of itself, and typically moves a centre by 0.1 eV, or by 0.3 for an early metal's d and 0.7 for a metal's p."}, "notes": ["Our DFT code projects the states on free atoms' orbitals, made orthogonal by Löwdin's method, and our own script averages over energy, so counts and shares are approximate.", "A shell's centre is the mean energy of the middle 80% of its filled states, over all its element's atoms, and its marks are the means around their 10% and 90% points. Its count includes its share of the bonds, so a formally empty shell has one too.", "In our tests against measurement (in arXiv:1505.05245 and arXiv:2007.11150), r²SCAN put the d states of Zn and Cd 1.6 to 3.2 eV too high.", "Energies are from the Fermi level, and states are counted down to −17 eV. A shell may have gaps between its marks, so its centre is a mean and needn't be a level. Weight in a distant band can pull a mark far out, and the centre too.", "Densities of states are of both spins, and are converged to about 5%, except beside narrow peaks and in dips. Those at the Fermi level are averaged over about 0.1 eV, so beside a steep edge they take in its tail.", "The rest of the states lies in shells that aren't named, such as most elements' outer s, or in no orbital, as between the atoms. Most metals' empty p shells aren't projected on, so their neighbours' counts and shares take in part of that weight."], "structure": {"cell": {"a": 6.85, "b": 11.912, "c": 7.395, "beta": 110.95}, "sites": [["Zn", "4a", 0, 0.085, 0], ["Ge", "4a", 0.0082, 0.2449, 0.5077], ["Ge", "4a", 0.012, 0.4169, 0.9937], ["As", "4a", 0.3883, 0.0835, 0.1234], ["As", "4a", 0.3944, 0.2473, 0.6408], ["As", "4a", 0.3933, 0.4206, 0.1436]], "relaxed_in": "r²SCAN", "starting_structure": "a calculated one from the Alexandria database"}, "values": {"filled_shells": {"Zn 3d": {"electrons_per_atom": 10.0, "centre_eV": -7.9, "lower_mark_eV": -8.2, "upper_mark_eV": -7.6}, "Ge 4s": {"electrons_per_atom": 1.5, "centre_eV": -9.72, "lower_mark_eV": -13.6, "upper_mark_eV": -4.0}, "Ge 4p": {"electrons_per_atom": 2.4, "centre_eV": null, "lower_mark_eV": null, "upper_mark_eV": -2.2}, "As 4s": {"electrons_per_atom": 1.7, "centre_eV": -11.85, "lower_mark_eV": -13.7, "upper_mark_eV": -5.9}, "As 4p": {"electrons_per_atom": 3.7, "centre_eV": -4.05, "lower_mark_eV": -8.2, "upper_mark_eV": -1.8}}, "states_at_the_fermi_level_per_eV_per_atom": 0.33, "mean_states_per_eV_per_atom_in_ranges_from_the_fermi_level": {"−1.5 to 0 eV": 0.13, "−0.3 to 0 eV": 0.33, "0 to 0.3 eV": 0.32, "0 to 1.5 eV": 0.4}, "shares_at_the_fermi_level_percent": {"As 4p": 43, "Ge 4p": 24, "Ge 4s": 18, "As 4s": 8, "the rest": 6}, "states_at_the_fermi_level_per_eV_per_atom_of_its_element": {"Zn 3d": 0.007, "Ge 4s": 0.18, "Ge 4p": 0.23, "As 4s": 0.055, "As 4p": 0.28}}, "ground_state": {"method": "r²SCAN", "program": "our DFT code", "energy_above_hull_meV_per_atom": 123, "magnetic_order": "none"}, "notes_on_the_results": {"notes": ["Part of Ge 4p lies far down, among the s bands, which pull its lower mark down to −12.3 eV, and can pull its centre too, which comes out at −5.28 eV, so neither is given as a value.", "Within 1.5 eV of the Fermi level the density of states, per eV and atom and averaged over about 0.1 eV, is highest (0.50) at +1.00 eV. Within 1.5 eV of the Fermi level it is lowest (0.016) at −1.00 eV."]}, "run_times": {"this_property": ["Our DFT code, r²SCAN single point with density of states (12 atoms, 245 k-points, 1,440-point k-mesh for the density of states): 4.2 min on 16 vCPUs (Intel Xeon)."]}}